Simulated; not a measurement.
{"formula": "C2H7FeO8P", "space_group": "P2_1/c", "property": "magnetic ground state among collinear orders", "method": {"name": "r²SCAN+U+rVV10 (U = 2.5 eV on Fe)", "program": "dft", "known_error": "On oxides and halides with a U in our tests, it told rightly whether a magnet has a net moment or is an antiferromagnet in 158 of 184, missed measured ordered moments by 0.3 μB on average, and gave an order to 10 of 11 that really have none."}, "notes": ["The moments are spins alone, and a site's is that within a sphere whose radius is about 0.4 of its atom's shortest bond.", "In our tests on oxides, the gap in r²SCAN with a U missed measured ones by 0.5 eV on average, and was about as often too wide as too narrow."], "caution": "Some of these results are doubtful; see the notes after them.", "structure": {"cell": {"a": 5.64, "b": 15.36, "c": 7.762, "beta": 108.24}, "sites": [["Fe", "4e", 0.2344, 0.1335, 0.4798], ["H", "4e", 0.0126, 0.7253, 0.7552], ["H", "4e", 0.0389, 0.5693, 0.8283], ["H", "4e", 0.2165, 0.6304, 0.9756], ["H", "4e", 0.2114, 0.6951, 0.497], ["H", "4e", 0.273, 0.072, 0.9967], ["H", "4e", 0.4604, 0.5191, 0.1495], ["H", "4e", 0.4457, 0.5569, 0.714], ["C", "4e", 0.1381, 0.5726, 0.3588], ["C", "4e", 0.2045, 0.6685, 0.3647], ["P", "4e", 0.4856, 0.1818, 0.1658], ["O", "4e", 0.0207, 0.0427, 0.2819], ["O", "4e", 0.028, 0.7138, 0.2195], ["O", "4e", 0.0482, 0.6271, 0.8865], ["O", "4e", 0.2577, 0.5284, 0.4935], ["O", "4e", 0.2836, 0.1382, 0.0027], ["O", "4e", 0.437, 0.2227, 0.6692], ["O", "4e", 0.4555, 0.0441, 0.6605], ["O", "4e", 0.4947, 0.6342, 0.1563]], "relaxed_in": "r²SCAN+U+rVV10 (U = 2.5 eV on Fe)", "starting_structure": "a measured one from the Crystallography Open Database"}, "values": {"magnetic_order": "ferrimagnetic", "kind_of_order_is_decided_in_this_method": false, "net_moment_μB_per_formula_unit": 2.0, "magnetisation_T": 0.15, "site_moments_μB": {"Fe": [3.48, -3.48]}, "list_of_orders": [{"order": "spins opposed in none of the Fe–Fe pairs at 4.94 Å, all at 5.03 Å and none at 5.28 Å", "energy_meV_per_magnetic_atom": -0.1}, {"order": "spins opposed in all of the Fe–Fe pairs at 4.94 Å, all at 5.03 Å and half at 5.28 Å", "energy_meV_per_magnetic_atom": -0.1}, {"order": "spins opposed in none of the Fe–Fe pairs at 4.94 Å, none at 5.03 Å and half at 5.28 Å", "energy_meV_per_magnetic_atom": 0.0}, {"order": "spins opposed in all of the Fe–Fe pairs at 4.94 Å, none at 5.03 Å and none at 5.28 Å", "energy_meV_per_magnetic_atom": 0.0}, {"order": "parallel spins", "energy_meV_per_magnetic_atom": 0}, {"order": "the ground state's order (spins opposed in half of the Fe–Fe pairs at 4.94 Å, half at 5.03 Å and half at 5.28 Å)", "energy_meV_per_magnetic_atom": 0.0}]}, "ground_state": {"method": "r²SCAN+U+rVV10", "program": "dft", "energy_above_hull_meV_per_atom": 92}, "notes_on_the_results": {"notes": ["By their coarse meshes of k-points, the list's energies can be several meV off.", "The lowest orders that were compared lie within 1 meV per magnetic atom of each other, so in this method the crystal would order only below about 10 K, if at all, unless other pairs of spins couple more strongly.", "The magnetic order is undecided, since the lowest states are too close to rank with confidence. One of them has opposed spins and no net moment, and the values are for another. Spins are opposed in half of the Fe–Fe pairs at 4.94 Å and in half at 5.03 Å.", "This is the lowest state found from 14 collinear starts. The list's distances and energies, per Fe, are from rougher runs with fewer k-points, on the structure relaxed from parallel spins. With the full k-points, and relaxed only where that promised a gain, this state lies 0.1 meV per Fe below parallel spins. The order that is lowest in the list has no final run to set against this one, so the pattern of the opposed spins is in doubt. In the rougher runs, an opposed order at −0.1 meV per Fe has a gap in r²SCAN+U+rVV10 that is 0.09 eV wider than parallel spins'. The list leaves out further states, from 0.0 up.", "The electrons with a U may settle in several states, and this is the lowest that a search found in this cell."]}}